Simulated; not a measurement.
{"formula": "Ba3Au2In7", "space_group": "R-3m", "property": "plasma frequency and Fermi velocity", "method": {"name": "r²SCAN", "program": "The DFT code and BoltzTraP2 26.3.1", "known_error": "In our tests on 28 metals, its plasma frequencies missed the measured ones by 13% in the median and were mostly too high, most of all in the magnets Fe and FeSn, at 1.7 and 2.6 times the measured."}, "notes": ["BoltzTraP2 interpolated the bands from 1248 irreducible k-points. The sums over the Fermi surface are at 300 K, without spin–orbit coupling. The plasma frequency is Drude's, unscreened. All electrons are taken to have one mean free path λ, which isn't calculated. Correlations that make electrons heavier are left out."], "values": {"plasma_frequency_eV": 4.37, "rms_fermi_velocity_1e5_m_per_s": 6.49, "resistivity_times_mean_free_path_1e-16_ohm_m2": 18.0, "lowest_plasma_frequency_eV": 4.08, "highest_plasma_frequency_eV": 4.52, "resistivity_times_mean_free_path_along_best_axis_1e-16_ohm_m2": 17.1, "resistivity_times_mean_free_path_along_worst_axis_1e-16_ohm_m2": 20.2}, "structure": {"cell": {"a": 6.367, "c": 29.138}, "sites": [["Ba", "3a", 0, 0, 0], ["Ba", "6c", 0, 0, 0.1428], ["Au", "6c", 0, 0, 0.3366], ["In", "3b", 0, 0, 0.5], ["In", "18h", 0.1624, 0.8376, 0.2569]], "relaxed_in": "r²SCAN", "starting_structure": "a calculated one from the Alexandria database"}, "ground_state": {"method": "r²SCAN", "program": "dft", "energy_above_hull_meV_per_atom": 80, "magnetic_order": "none"}, "notes_on_the_results": {"notes": ["The plasma frequency is 4.52 eV in the ab plane and 4.08 along c, with a root mean square of 4.37. On their own k-mesh, these sums have 0.49 states per eV and atom at the Fermi level.", "The resistivity times λ is 17.1 × 10⁻¹⁶ Ω m² in the ab plane and 20.2 along c, with a harmonic mean of 18.0."]}, "run_times": {"this_property": ["r²SCAN single point with band energies, 9 runs (12 atoms, 196 k-points): from 10 s (bands at 35 k-points) to 66 s (bands at 1,248 k-points) on 16 vCPUs (AMD EPYC), summing to 4.3 min.", "BoltzTraP2, band interpolation and Boltzmann transport, 5 runs (12 atoms, 6 bands): from 4 s (35 irreducible k-points) to 15 s (1,248 irreducible k-points) on 4 vCPUs (AMD EPYC), summing to 40 s.", "Together these used 71 vCPU-minutes."]}}